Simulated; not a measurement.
{"fragment": "Al(N(CH3)2)2(CH3O)", "formula": "AlC5H15N2O", "face": "D0₂₃-ZrAl₃(110)", "about": "Part of a network of reactions for the thermal atomic layer deposition of ZrAl3 on itself. The slab was cut from the crystal at rev-vdW-DF2's lattice (a = 4.007, c = 17.296 Å), and is 8.6 Å thick, with its lowest 57% of atoms held and Al outermost. In rev-vdW-DF2 it had the lowest surface energy of 26 endings of 5 low-index faces that aren't polar, each in its smallest cell, at chemical potentials midway between those of the film's equilibria with its two neighbouring solids. In rev-vdW-DF2's tests of this slab with Cl, CO and an adatom, a finer k-mesh than the energies' moved an energy of adsorption by up to 0.03 eV (1.9%), a wider cell (where the site was the same) by 0.01 eV (0.7%), and more held layers by 0.05 eV (3.6%), where the percentages are of those energies' mean size. The film is taken to be this form of the crystal, though it may grow in another, or be amorphous.", "method": "Plane-wave PAW DFT. rev-vdW-DF2 made the structures and vibrations, from starts that learned potentials proposed, and r²SCAN+rVV10, optB88-vdW and RPBE are single points on those structures. optB88-vdW is close kin to rev-vdW-DF2, so their agreement shows little, and RPBE has no dispersion, so it binds large fragments too weakly. A star marks what is adsorbed. Each fragment is alone in its cell on a clean face, where a film that grows is crowded and rough. Energies are electronic, with no zero-point energy unless they say so. The slab is Al66Zr18, with its lowest 48 atoms held, in a cell of 1.47 nm² by 27.5 Å, with a dipole correction. Its k-mesh is 2×2 shifted for structures and 3×3 shifted for energies, which are extrapolated from a Gaussian smearing of 0.2 eV. Each energy had a search for lower electronic states. rev-vdW-DF2's also tested for a magnet, and the other methods have spin only where it found one. Free molecules and solids were relaxed in rev-vdW-DF2 too, in cells and meshes of their own, and each method has one cutoff for them and the slab. Atoms count as bonded within 1.22 times the sum of their covalent radii plus 0.1 Å, and hollows of different stacking aren't told apart. Wavenumbers are with the slab held still, so by the reduced mass the stretch of a bond to one of its atoms is too low, by up to about half where that atom is much the lighter.", "search": "The learned potential PET-MAD relaxed 112 starts, which were made by docking it at random sites. It then tried 96 changes to the lowest. Another learned potential relaxed 144 more starts. DFT relaxed 3 of the proposed structures.", "known_errors": ["Against 9 binding energies of H, O and small molecules on Ru, Rh and Ir, derived from measurements, the mean absolute error was 0.33 eV (29% of the mean size) in rev-vdW-DF2, 0.49 (43%) in r²SCAN+rVV10, 0.33 (29%) in optB88-vdW and 0.29 (25%) in RPBE. In rev-vdW-DF2, all of them were too strong. RPBE's error is mostly that of NH₃ and two alkanes, which it binds too weakly or not at all. In rev-vdW-DF2, 7 differences between them of over 0.2 eV (0.61 on average) were 25% off, and 100% had the right sign. So rev-vdW-DF2 missed our pass mark (0.2 eV and 25%, with differences under 50% off and 85% right in sign). Trends between faces are barely tested. No measured case had a halogen, a precursor or a large ligand, or was on Mo or a compound.", "In all 26 whole reactions that were checked against tabulated enthalpies (of metal halides, carbonyls and RuO₄), all four methods put the way from the gaseous precursor to the film too far uphill, by a mean 1.6 to 1.9 eV a molecule (47% to 57% of the mean size). Their spread doesn't show this error, and how it's shared among the steps is unknown.", "A random 75 early fragments were searched again, about three times as hard and from another seed. In rev-vdW-DF2 that found a state over 0.1 eV lower (3% of a mean formation energy) in 6 of them, by at most 0.8 eV. The larger ones among them had had about 50 to 65 starts on PET-MAD, where later ones have 112."], "first_starts_that_became_something_else_on_PET-MAD": {"Al(N(CH3)2)2* + CH3O*": 1, "Al(N(CH3)2)(CH3O)* + N(CH3)2*": 1}, "adsorption_energy_eV": {"reaction": "Al(N(CH3)2)2(CH3O)(g) → Al(N(CH3)2)2(CH3O)*", "rev-vdW-DF2": -3.44, "r²SCAN+rVV10": -3.66, "optB88-vdW": -3.46, "RPBE": -1.77, "range": "1.89 eV, 61% of their mean size (0.22 eV without RPBE)", "signs": "agree"}, "formation_energy_eV": {"reaction": "Al(solid) + 5 CH4(g) + 2 NH3(g) + H2O(g) → Al(N(CH3)2)2(CH3O)* + 6.5 H2(g)", "rev-vdW-DF2": 0.31, "r²SCAN+rVV10": 0.69, "optB88-vdW": -0.08, "RPBE": 3.2, "range": "3.28 eV, 307% of their mean size (0.77 eV without RPBE)", "signs": "differ"}, "desorption": {"about": "Whole, by detailed balance with an ideal gas, assuming that every collision sticks with no barrier, on 15 sites a nm². It may react sooner. The adsorbate's atoms vibrate harmonically on a rigid slab, with imaginary modes and those under 50 cm⁻¹ raised to that, which understates the entropy of what is loosely bound.", "°C": [200, 300, 400], "rev-vdW-DF2_zero_point_change_on_adsorbing_eV": 0.06, "free_energy_of_adsorption_at_10_Pa_eV": {"rev-vdW-DF2": [-1.71, -1.36, -1.01], "r²SCAN+rVV10": [-1.93, -1.58, -1.23], "optB88-vdW": [-1.73, -1.38, -1.03], "RPBE": [-0.04, 0.31, 0.66]}, "log10_rate_constant_per_s": {"rev-vdW-DF2": [-14.4, -8.2, -3.8], "r²SCAN+rVV10": [-16.7, -10.1, -5.5], "optB88-vdW": [-14.6, -8.4, -4.0], "RPBE": [3.4, 6.5, 8.7], "range": [20.1, 16.6, 14.2], "range_without_RPBE": [2.3, 1.9, 1.7]}}, "in_rev-vdW-DF2": {"bonded": "Al to 3 Al and 1 Zr; N to 1 Al (×2); O to 1 Al", "bonds_to_the_slab_Å": {"Al1–Al(s)": [2.74, 2.82, 2.85], "Al1–Zr(s)": [2.84], "N6–Al(s)": [2.1], "N15–Al(s)": [2.12], "O24–Al(s)": [1.89]}, "own_bonds_Å": {"Al1–N6": 1.98, "C2–N6": 1.48, "N6–C7": 1.48, "Al1–N15": 1.98, "C11–N15": 1.48, "N15–C16": 1.48, "Al1–O24": 1.86, "C20–O24": 1.43}, "bader_charge_e": -1.24, "bader_charges_e": {"Al1": 1.51, "C2": 0.3, "N6": -1.47, "C7": 0.29, "C11": 0.3, "N15": -1.48, "C16": 0.3, "C20": 0.48, "O24": -1.47}, "work_function_eV": {"clean": 4.21, "with_it": 3.27}, "d_band_centre_of_the_bonded_atoms_when_clean_eV": 1.24, "largest_move_of_a_slab_atom_Å": 0.25, "wavenumbers_cm-1": "76 88 96 117 138 150 157 170 179 185 189 206 225 249 253 270 281 291 302 342 357 381 398 446 474 495 523 882 890 1013 1020 1021 1076 1077 1095 1097 1132 1135 1136 1151 1201 1201 1382 1383 1408 1409 1412 1418 1422 1425 1434 1436 1439 1442 1451 1453 1454 2872 2879 2888 2890 2907 2922 2936 2939 2940 2951 2959 2974 3001 3005 3026", "poses_and_their_eV_above_it_on_the_structures_mesh": [["Al to 3 Al and 1 Zr; N to 1 Al (×2); O to 1 Al", 0.0], ["Al to 3 Al and 1 Zr; N to 1 Al (×2); O to 1 Al", 0.07], ["Al to 3 Al and 1 Zr; N to 1 Al (×2); O to 1 Al", 0.08]], "structure_Å": "Al1 0.00 0.00 1.28; C2 2.54 -0.66 2.77; H3 2.44 -1.68 2.37; H4 3.62 -0.42 2.81; H5 2.14 -0.63 3.80; N6 1.85 0.32 1.89; C7 2.14 1.67 2.41; H8 1.78 1.78 3.45; H9 3.23 1.88 2.40; H10 1.65 2.44 1.79; C11 -2.44 -0.53 2.87; H12 -2.50 -1.44 2.26; H13 -3.47 -0.19 3.08; H14 -1.96 -0.77 3.83; N15 -1.69 0.53 2.15; C16 -1.65 1.74 2.99; H17 -2.67 2.13 3.18; H18 -1.17 1.53 3.96; H19 -1.08 2.54 2.49; C20 0.01 -2.76 2.66; H21 -0.94 -3.31 2.63; H22 0.09 -2.22 3.62; H23 0.84 -3.48 2.59; O24 0.08 -1.83 1.57; Zr(s) -0.13 0.46 -1.52; Al(s) -2.49 0.89 0.21; Al(s) 2.46 0.04 -0.10; Al(s) 0.39 -2.24 -0.25"}, "run_times": ["a search for a fragment's poses with the learned potential PET-MAD (108 atoms): 1,191 s on 16 vCPUs (Intel Xeon).", "relaxations with a learned potential, and not DFT (108 atoms): 30 s on one shared H100.", "rev-vdW-DF2 relaxation of a slab, 4 runs (84 to 108 atoms): 34 to 349 s each on 16 vCPUs (Intel Xeon).", "rev-vdW-DF2 single point on a slab, with a search for lower electronic states, 3 runs (84 to 108 atoms): 20 to 483 s each on 16 vCPUs (AMD EPYC, Intel Xeon).", "r²SCAN+rVV10 single point on a slab, with a search for lower electronic states, 2 runs (84 to 108 atoms): 112 to 298 s each on 16 vCPUs (AMD EPYC, Intel Xeon).", "optB88-vdW single point on a slab, with a search for lower electronic states, 2 runs (84 to 108 atoms): 44 to 71 s each on 16 vCPUs (AMD EPYC).", "RPBE single point on a slab, with a search for lower electronic states, 2 runs (84 to 108 atoms): 30 to 110 s each on 16 vCPUs (AMD EPYC, Intel Xeon).", "rev-vdW-DF2 force constants of an adsorbate by finite differences in the DFT code, 4 runs (108 atoms): 549 to 698 s each on 16 vCPUs (AMD EPYC, Intel Xeon)."]}